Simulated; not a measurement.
{"material": "amorphous Y₀.₆In₀.₄O₁.₅ on 4H-SiC", "family": "amorphous insulators on GaN and silicon carbide", "design": {"channel": "4H-SiC", "host": "Y", "guest": "In", "share": 0.4, "nitrogen": 0}, "what": "one periodic stack of amorphous Y₀.₆In₀.₄O₁.₅ and 4H-SiC(0001), with two interfaces", "formula": "In16Y24C120H24O72Si120", "method": "Quenched from the melt with the learned potential PET-MAD, and partly relaxed in r²SCAN with the channel's inner planes held. The barriers use this stack's line-up, HSE06 edges for the channel, and dielectric-dependent PBE0 edges for the vibrating glass. The channel is two mirrored halves, whose backs are capped with hydrogen and face each other across a gap.", "check_against_measurements": {"summary": "Barriers for holes were compared with 18 photoemission values from three groups, mostly of simple oxides on GaN. A change of insulator within one group's values was 0.63 eV off, against 1.03 eV for predicting no change, but among the metal oxides alone it was hardly better than predicting no change. Barriers for electrons failed the same check (1.6 eV off, no better than no change), and oxynitrides, the interface's own dipole and the other properties are unchecked.", "properties": {"barrier for holes": {"bar": "missed, with an error in a change of 0.63 eV, where 0.5 was allowed and predicting no change gives 1.03", "least_change_taken_as_resolved": "0.65 eV"}}, "failed": {"barrier for electrons": "an error in a change of 1.63 eV, against a bar of 0.50 and 1.60 for predicting no change"}}, "known_limit": "Against 12 measured cases on GaN and SiC, ten of this method's conduction edges were within about 0.8 eV, as often high as low. MgO's was about 3 eV too low, and that of an oxide of Al and Ti 1.5 eV too high. So a change in the barrier for electrons between insulators was no better than predicting none.", "caveats": ["By our own rule, a cell is partly crystallised if its cations' strongest Bragg peak is over half a perfect crystal's. Glassy ones have 0.15 to 0.4 of it, and some lie between.", "The hybrid's gaps of these glasses can miss those of real films by about 2 eV either way. Silica's is 9.9 eV against a measured 8.9 (Afanas'ev and Stesmans, 2000), and MgO's barriers on GaN are 2.3 eV for holes and 0.1 for electrons, against a measured 1.2 and 2.8 (Supardan and colleagues, 2019)."], "quench_ps": 13.8, "partly_crystallised": false, "strongest_bragg_peak_of_the_cations": 0.318, "barriers_ev": {"electrons": -1.521, "holes": 2.609}, "r2scan_gap_at_one_k_point_ev": 1.403, "largest_force_left_ev_angstrom": 0.037, "structure_from_learned_potential": {"lattice_angstrom": [[9.228, 5.328, 0.0], [-9.228, 5.328, 0.0], [0.0, 0.0, 45.09]], "sites_fractional": [["Si", 0.0043, 0.5044, 0.6083], ["Si", 0.1701, 0.8357, 0.6086], ["Si", 0.0042, 0.9997, 0.6073], ["Si", 0.1663, 0.3337, 0.6078], ["Si", 0.3376, 0.6687, 0.6077], ["Si", 0.3366, 0.1692, 0.6079], ["Si", 0.5003, 0.5005, 0.6082], ["Si", 0.6706, 0.8365, 0.6093], ["Si", 0.5032, 0.0047, 0.608], ["Si", 0.669, 0.3355, 0.6074], ["Si", 0.8339, 0.6676, 0.6106], ["Si", 0.8348, 0.1698, 0.607], ["C", 0.1702, 0.6698, 0.5944], ["C", 0.3346, 0.0013, 0.5941], ["C", 0.1691, 0.1681, 0.594], ["C", 0.3331, 0.5002, 0.5939], ["C", 0.5035, 0.8368, 0.5945], ["C", 0.5019, 0.3344, 0.5938], ["C", 0.6695, 0.6686, 0.5947], ["C", 0.8374, 0.0026, 0.5944], ["C", 0.6684, 0.1687, 0.5934], ["C", 0.8365, 0.5034, 0.5948], ["C", 0.0015, 0.8318, 0.5947], ["C", 0.0015, 0.3368, 0.5937], ["Si", 0.1671, 0.6673, 0.5522], ["Si", 0.3332, 0.9999, 0.5521], ["Si", 0.1672, 0.167, 0.552], ["Si", 0.3332, 0.5, 0.5521], ["Si", 0.5007, 0.8338, 0.5524], ["Si", 0.5002, 0.3335, 0.5521], ["Si", 0.6675, 0.6671, 0.5527], ["Si", 0.8338, 0.0001, 0.5522], ["Si", 0.6667, 0.1668, 0.5518], ["Si", 0.8338, 0.501, 0.5525], ["Si", 0.9998, 0.8325, 0.5524], ["Si", 0.0002, 0.3342, 0.552], ["C", 0.1667, 0.5, 0.5381], ["C", 0.3333, 0.8333, 0.5381], ["C", 0.1667, 1.0, 0.5381], ["C", 0.3333, 0.3333, 0.5381], ["C", 0.5, 0.6667, 0.5381], ["C", 0.5, 0.1667, 0.5381], ["C", 0.6667, 0.5, 0.5381], ["C", 0.8333, 0.8333, 0.5381], ["C", 0.6667, 1.0, 0.5381], ["C", 0.8333, 0.3333, 0.5381], ["C", 0.0, 0.6667, 0.5381], ["C", 0.0, 0.1667, 0.5381], ["Si", 0.1667, 0.5, 0.4961], ["Si", 0.3333, 0.8333, 0.4961], ["Si", 0.1667, 1.0, 0.4961], ["Si", 0.3333, 0.3333, 0.4961], ["Si", 0.5, 0.6667, 0.4961], ["Si", 0.5, 0.1667, 0.4961], ["Si", 0.6667, 0.5, 0.4961], ["Si", 0.8333, 0.8333, 0.4961], ["Si", 0.6667, 1.0, 0.4961], ["Si", 0.8333, 0.3333, 0.4961], ["Si", 0.0, 0.6667, 0.4961], ["Si", 0.0, 0.1667, 0.4961], ["C", 0.1667, 0.6667, 0.4821], ["C", 0.3333, 0.0, 0.4821], ["C", 0.1667, 0.1667, 0.4821], ["C", 0.3333, 0.5, 0.4821], ["C", 0.5, 0.8333, 0.4821], ["C", 0.5, 0.3333, 0.4821], ["C", 0.6667, 0.6667, 0.4821], ["C", 0.8333, 0.0, 0.4821], ["C", 0.6667, 0.1667, 0.4821], ["C", 0.8333, 0.5, 0.4821], ["C", 0.0, 0.8333, 0.4821], ["C", 0.0, 0.3333, 0.4821], ["Si", 0.1667, 0.6667, 0.4402], ["Si", 0.3333, 0.0, 0.4402], ["Si", 0.1667, 0.1667, 0.4402], ["Si", 0.3333, 0.5, 0.4402], ["Si", 0.5, 0.8333, 0.4402], ["Si", 0.5, 0.3333, 0.4402], ["Si", 0.6667, 0.6667, 0.4402], ["Si", 0.8333, 0.0, 0.4402], ["Si", 0.6667, 0.1667, 0.4402], ["Si", 0.8333, 0.5, 0.4402], ["Si", 0.0, 0.8333, 0.4402], ["Si", 0.0, 0.3333, 0.4402], ["C", 1.0, 0.5, 0.4264], ["C", 0.1667, 0.8333, 0.4264], ["C", 0.0, 0.0, 0.4264], ["C", 0.1667, 0.3333, 0.4264], ["C", 0.3333, 0.6667, 0.4264], ["C", 0.3333, 0.1667, 0.4264], ["C", 0.5, 0.5, 0.4264], ["C", 0.6667, 0.8333, 0.4264], ["C", 0.5, 1.0, 0.4264], ["C", 0.6667, 0.3333, 0.4264], ["C", 0.8333, 0.6667, 0.4264], ["C", 0.8333, 0.1667, 0.4264], ["Si", 1.0, 0.5, 0.3844], ["Si", 0.1667, 0.8333, 0.3844], ["Si", 0.0, 0.0, 0.3844], ["Si", 0.1667, 0.3333, 0.3844], ["Si", 0.3333, 0.6667, 0.3844], ["Si", 0.3333, 0.1667, 0.3844], ["Si", 0.5, 0.5, 0.3844], ["Si", 0.6667, 0.8333, 0.3844], ["Si", 0.5, 1.0, 0.3844], ["Si", 0.6667, 0.3333, 0.3844], ["Si", 0.8333, 0.6667, 0.3844], ["Si", 0.8333, 0.1667, 0.3844], ["C", 0.1667, 0.6667, 0.3704], ["C", 0.3333, 0.0, 0.3704], ["C", 0.1667, 0.1667, 0.3704], ["C", 0.3333, 0.5, 0.3704], ["C", 0.5, 0.8333, 0.3704], ["C", 0.5, 0.3333, 0.3704], ["C", 0.6667, 0.6667, 0.3704], ["C", 0.8333, 0.0, 0.3704], ["C", 0.6667, 0.1667, 0.3704], ["C", 0.8333, 0.5, 0.3704], ["C", 0.0, 0.8333, 0.3704], ["C", 0.0, 0.3333, 0.3704], ["H", 0.1667, 0.6667, 0.3467], ["H", 0.3333, 0.0, 0.3467], ["H", 0.1667, 0.1667, 0.3467], ["H", 0.3333, 0.5, 0.3467], ["H", 0.5, 0.8333, 0.3467], ["H", 0.5, 0.3333, 0.3467], ["H", 0.6667, 0.6667, 0.3467], ["H", 0.8333, 0.0, 0.3467], ["H", 0.6667, 0.1667, 0.3467], ["H", 0.8333, 0.5, 0.3467], ["H", 0.0, 0.8333, 0.3467], ["H", 0.0, 0.3333, 0.3467], ["Si", 0.9963, 0.5022, 0.9998], ["Si", 0.1676, 0.8411, 0.0002], ["Si", 0.9979, 0.0035, 0.9991], ["Si", 0.1625, 0.3376, 0.9981], ["Si", 0.3315, 0.6706, 0.9981], ["Si", 0.3322, 0.1732, 0.0001], ["Si", 0.5037, 0.5061, 0.9987], ["Si", 0.6664, 0.8397, 0.9997], ["Si", 0.499, 0.0068, 0.0006], ["Si", 0.6666, 0.3382, 0.0012], ["Si", 0.8345, 0.6675, 0.9989], ["Si", 0.8308, 0.1709, 0.9989], ["C", 0.1659, 0.6708, 0.013], ["C", 0.3331, 0.0064, 0.0143], ["C", 0.1645, 0.1709, 0.013], ["C", 0.3334, 0.5038, 0.012], ["C", 0.4978, 0.837, 0.0131], ["C", 0.4992, 0.3381, 0.0138], ["C", 0.6687, 0.672, 0.013], ["C", 0.8328, 0.0044, 0.0135], ["C", 0.6657, 0.1706, 0.0142], ["C", 0.8322, 0.5032, 0.0145], ["C", 0.9985, 0.8366, 0.0132], ["C", 0.9981, 0.3365, 0.0135], ["Si", 0.1668, 0.6672, 0.0553], ["Si", 0.3333, 0.0011, 0.056], ["Si", 0.1661, 0.1675, 0.0553], ["Si", 0.3332, 0.5006, 0.0549], ["Si", 0.4994, 0.8336, 0.0554], ["Si", 0.4996, 0.3342, 0.0558], ["Si", 0.6672, 0.6675, 0.0553], ["Si", 0.8335, 0.0008, 0.0555], ["Si", 0.6668, 0.1673, 0.0559], ["Si", 0.8333, 0.5007, 0.056], ["Si", 0.9994, 0.8338, 0.0554], ["Si", 0.9998, 0.3337, 0.0554], ["C", 0.1667, 0.5, 0.0697], ["C", 0.3333, 0.8333, 0.0697], ["C", 0.1667, 1.0, 0.0697], ["C", 0.3333, 0.3333, 0.0697], ["C", 0.5, 0.6667, 0.0697], ["C", 0.5, 0.1667, 0.0697], ["C", 0.6667, 0.5, 0.0697], ["C", 0.8333, 0.8333, 0.0697], ["C", 0.6667, 1.0, 0.0697], ["C", 0.8333, 0.3333, 0.0697], ["C", 0.0, 0.6667, 0.0697], ["C", 0.0, 0.1667, 0.0697], ["Si", 0.1667, 0.5, 0.1117], ["Si", 0.3333, 0.8333, 0.1117], ["Si", 0.1667, 1.0, 0.1117], ["Si", 0.3333, 0.3333, 0.1117], ["Si", 0.5, 0.6667, 0.1117], ["Si", 0.5, 0.1667, 0.1117], ["Si", 0.6667, 0.5, 0.1117], ["Si", 0.8333, 0.8333, 0.1117], ["Si", 0.6667, 1.0, 0.1117], ["Si", 0.8333, 0.3333, 0.1117], ["Si", 0.0, 0.6667, 0.1117], ["Si", 0.0, 0.1667, 0.1117], ["C", 0.1667, 0.6667, 0.1257], ["C", 0.3333, 0.0, 0.1257], ["C", 0.1667, 0.1667, 0.1257], ["C", 0.3333, 0.5, 0.1257], ["C", 0.5, 0.8333, 0.1257], ["C", 0.5, 0.3333, 0.1257], ["C", 0.6667, 0.6667, 0.1257], ["C", 0.8333, 0.0, 0.1257], ["C", 0.6667, 0.1667, 0.1257], ["C", 0.8333, 0.5, 0.1257], ["C", 0.0, 0.8333, 0.1257], ["C", 0.0, 0.3333, 0.1257], ["Si", 0.1667, 0.6667, 0.1675], ["Si", 0.3333, 0.0, 0.1675], ["Si", 0.1667, 0.1667, 0.1675], ["Si", 0.3333, 0.5, 0.1675], ["Si", 0.5, 0.8333, 0.1675], ["Si", 0.5, 0.3333, 0.1675], ["Si", 0.6667, 0.6667, 0.1675], ["Si", 0.8333, 0.0, 0.1675], ["Si", 0.6667, 0.1667, 0.1675], ["Si", 0.8333, 0.5, 0.1675], ["Si", 0.0, 0.8333, 0.1675], ["Si", 0.0, 0.3333, 0.1675], ["C", 1.0, 0.5, 0.1814], ["C", 0.1667, 0.8333, 0.1814], ["C", 0.0, 0.0, 0.1814], ["C", 0.1667, 0.3333, 0.1814], ["C", 0.3333, 0.6667, 0.1814], ["C", 0.3333, 0.1667, 0.1814], ["C", 0.5, 0.5, 0.1814], ["C", 0.6667, 0.8333, 0.1814], ["C", 0.5, 1.0, 0.1814], ["C", 0.6667, 0.3333, 0.1814], ["C", 0.8333, 0.6667, 0.1814], ["C", 0.8333, 0.1667, 0.1814], ["Si", 1.0, 0.5, 0.2234], ["Si", 0.1667, 0.8333, 0.2234], ["Si", 0.0, 0.0, 0.2234], ["Si", 0.1667, 0.3333, 0.2234], ["Si", 0.3333, 0.6667, 0.2234], ["Si", 0.3333, 0.1667, 0.2234], ["Si", 0.5, 0.5, 0.2234], ["Si", 0.6667, 0.8333, 0.2234], ["Si", 0.5, 1.0, 0.2234], ["Si", 0.6667, 0.3333, 0.2234], ["Si", 0.8333, 0.6667, 0.2234], ["Si", 0.8333, 0.1667, 0.2234], ["C", 0.1667, 0.6667, 0.2374], ["C", 0.3333, 0.0, 0.2374], ["C", 0.1667, 0.1667, 0.2374], ["C", 0.3333, 0.5, 0.2374], ["C", 0.5, 0.8333, 0.2374], ["C", 0.5, 0.3333, 0.2374], ["C", 0.6667, 0.6667, 0.2374], ["C", 0.8333, 0.0, 0.2374], ["C", 0.6667, 0.1667, 0.2374], ["C", 0.8333, 0.5, 0.2374], ["C", 0.0, 0.8333, 0.2374], ["C", 0.0, 0.3333, 0.2374], ["H", 0.1667, 0.6667, 0.2611], ["H", 0.3333, 0.0, 0.2611], ["H", 0.1667, 0.1667, 0.2611], ["H", 0.3333, 0.5, 0.2611], ["H", 0.5, 0.8333, 0.2611], ["H", 0.5, 0.3333, 0.2611], ["H", 0.6667, 0.6667, 0.2611], ["H", 0.8333, 0.0, 0.2611], ["H", 0.6667, 0.1667, 0.2611], ["H", 0.8333, 0.5, 0.2611], ["H", 0.0, 0.8333, 0.2611], ["H", 0.0, 0.3333, 0.2611], ["In", 0.7097, 0.455, 0.7321], ["O", 0.8356, 0.6676, 0.6476], ["O", 0.4377, 0.9062, 0.7512], ["O", 0.174, 0.8395, 0.6461], ["O", 0.7074, 0.643, 0.7192], ["In", 0.0615, 0.1968, 0.7365], ["Y", 0.2715, 0.5139, 0.8076], ["O", 0.317, 0.7713, 0.9002], ["O", 0.3521, 0.0637, 0.9049], ["O", 0.9648, 0.8413, 0.7775], ["O", 0.0723, 0.8196, 0.9067], ["O", 0.4701, 0.4936, 0.8163], ["Y", 0.913, 0.7625, 0.8708], ["O", 0.2802, 0.012, 0.7939], ["O", 0.6748, 0.3331, 0.6437], ["Y", 0.5076, 0.8645, 0.9322], ["Y", 0.0035, 0.6632, 0.8005], ["O", 0.4321, 0.955, 0.8488], ["O", 0.1569, 0.244, 0.8136], ["O", 0.6672, 0.1321, 0.788], ["O", 0.1144, 0.9994, 0.8536], ["O", 0.9343, 0.2534, 0.7596], ["Y", 0.7176, 0.7218, 0.9317], ["Y", 0.0519, 0.5042, 0.7406], ["O", 0.6336, 0.9914, 0.8901], ["Y", 0.6186, 0.6594, 0.675], ["O", 0.3459, 0.0123, 0.699], ["O", 0.5474, 0.3675, 0.6992], ["O", 0.4119, 0.397, 0.8863], ["O", 0.3397, 0.671, 0.6442], ["O", 0.6724, 0.1861, 0.7048], ["In", 0.5892, 0.4853, 0.8596], ["Y", 0.4433, 0.727, 0.867], ["Y", 0.6799, 0.0446, 0.7382], ["O", 0.52, 0.2735, 0.8361], ["In", 0.8047, 0.993, 0.8672], ["O", 0.036, 0.462, 0.8098], ["Y", 0.3782, 0.3596, 0.7244], ["O", 0.1552, 0.3391, 0.9617], ["O", 0.8375, 0.1777, 0.6434], ["In", 0.1627, 0.0108, 0.9335], ["O", 0.8558, 0.9856, 0.8203], ["In", 0.8519, 0.8332, 0.7377], ["O", 0.172, 0.2016, 0.9143], ["O", 0.0407, 0.8569, 0.708], ["In", 0.2425, 0.8955, 0.8731], ["O", 0.8346, 0.6562, 0.9622], ["O", 0.3977, 0.5481, 0.7004], ["In", 0.1802, 0.0176, 0.6743], ["In", 0.4481, 0.7071, 0.7391], ["In", 0.5109, 0.1906, 0.6736], ["O", 0.4978, 0.0147, 0.9639], ["In", 0.5928, 0.1542, 0.8683], ["O", 0.5679, 0.8468, 0.7043], ["Y", 0.1422, 0.6792, 0.9338], ["O", 0.3282, 0.6758, 0.9611], ["O", 0.2226, 0.1709, 0.7562], ["O", 0.6639, 0.3408, 0.9647], ["O", 0.3397, 0.1665, 0.6444], ["O", 0.5173, 0.5126, 0.9621], ["In", 0.0694, 0.0093, 0.8084], ["O", 0.6711, 0.754, 0.8562], ["Y", 0.452, 0.9462, 0.8004], ["Y", 0.9651, 0.1268, 0.6723], ["Y", 0.6595, 0.7253, 0.8076], ["O", 0.6766, 0.8414, 0.6451], ["Y", 0.7035, 0.3549, 0.8033], ["O", 0.0122, 0.5124, 0.6454], ["Y", 0.8375, 0.3404, 0.6747], ["O", 0.8969, 0.5156, 0.7067], ["O", 0.8265, 0.1697, 0.9631], ["O", 0.0279, 0.338, 0.7003], ["Y", 0.9023, 0.2097, 0.8072], ["O", 0.7773, 0.5894, 0.8262], ["O", 0.9871, 0.5058, 0.9639], ["O", 0.9767, 0.216, 0.8735], ["O", 0.15, 0.3233, 0.6441], ["O", 0.0729, 0.7076, 0.848], ["O", 0.4501, 0.7427, 0.8137], ["O", 0.1737, 0.8554, 0.964], ["Y", 0.9601, 0.152, 0.9306], ["O", 0.0144, 0.9979, 0.644], ["Y", 0.0128, 0.4529, 0.8619], ["O", 0.8737, 0.0219, 0.7178], ["In", 0.2129, 0.496, 0.6738], ["O", 0.5032, 0.0159, 0.6443], ["O", 0.2834, 0.505, 0.7568], ["Y", 0.1993, 0.2444, 0.8674], ["O", 0.5404, 0.3572, 0.7647], ["O", 0.1814, 0.1954, 0.6975], ["O", 0.6568, 0.2857, 0.9051], ["O", 0.4949, 0.4984, 0.6436], ["O", 0.6629, 0.8454, 0.9632], ["In", 0.8093, 0.4652, 0.9312], ["Y", 0.3477, 0.4448, 0.9303], ["O", 0.8695, 0.9211, 0.9043], ["Y", 0.3708, 0.2614, 0.7973], ["O", 0.7888, 0.2792, 0.8412], ["In", 0.5018, 0.1825, 0.9376], ["O", 0.242, 0.5058, 0.8573], ["O", 0.7476, 0.5833, 0.8973], ["O", 0.3335, 0.1786, 0.9631], ["O", 0.8545, 0.491, 0.7677], ["O", 0.1938, 0.6638, 0.6994], ["O", 0.1532, 0.7117, 0.7647], ["In", 0.0103, 0.6856, 0.6763], ["O", 0.9973, 0.0063, 0.9622], ["Y", 0.3991, 0.8465, 0.6778], ["Y", 0.2303, 0.924, 0.7445], ["O", 0.6603, 0.8178, 0.7627], ["O", 0.5059, 0.6733, 0.9118], ["O", 0.9848, 0.5058, 0.9052]]}, "structure_after_r2scan": {"lattice_angstrom": [[9.228, 5.328, 0.0], [-9.228, 5.328, 0.0], [0.0, 0.0, 45.09]], "sites_fractional": [["Si", 0.0028, 0.5008, 0.6082], ["Si", 0.1685, 0.8322, 0.6085], ["Si", 0.0034, 0.9968, 0.607], ["Si", 0.1642, 0.3294, 0.6078], ["Si", 0.3361, 0.6649, 0.6078], ["Si", 0.3356, 0.1662, 0.608], ["Si", 0.499, 0.4975, 0.6083], ["Si", 0.6704, 0.8343, 0.6094], ["Si", 0.5013, 0.0002, 0.6077], ["Si", 0.6677, 0.3323, 0.6073], ["Si", 0.8327, 0.6646, 0.6105], ["Si", 0.8335, 0.1668, 0.6066], ["C", 0.1691, 0.6668, 0.5945], ["C", 0.3334, 0.9985, 0.5941], ["C", 0.1684, 0.1653, 0.5941], ["C", 0.3318, 0.497, 0.5941], ["C", 0.5024, 0.8332, 0.5947], ["C", 0.5011, 0.3321, 0.594], ["C", 0.6682, 0.6661, 0.595], ["C", 0.8366, 0.0001, 0.5943], ["C", 0.6667, 0.1655, 0.5934], ["C", 0.8353, 0.5005, 0.5949], ["C", 0.0003, 0.8291, 0.5947], ["C", 0.0004, 0.334, 0.5937], ["Si", 0.167, 0.6668, 0.5522], ["Si", 0.333, 0.9994, 0.5521], ["Si", 0.1672, 0.1666, 0.552], ["Si", 0.3328, 0.4993, 0.5522], ["Si", 0.5006, 0.8332, 0.5524], ["Si", 0.5, 0.333, 0.5521], ["Si", 0.6673, 0.6666, 0.5527], ["Si", 0.8337, 0.9997, 0.5522], ["Si", 0.6664, 0.1663, 0.5518], ["Si", 0.8336, 0.5004, 0.5525], ["Si", 0.9996, 0.832, 0.5523], ["Si", 0.0001, 0.3338, 0.5519], ["C", 0.1667, 0.5, 0.5381], ["C", 0.3333, 0.8333, 0.5381], ["C", 0.1667, 1.0, 0.5381], ["C", 0.3333, 0.3333, 0.5381], ["C", 0.5, 0.6667, 0.5381], ["C", 0.5, 0.1667, 0.5381], ["C", 0.6667, 0.5, 0.5381], ["C", 0.8333, 0.8333, 0.5381], ["C", 0.6667, 1.0, 0.5381], ["C", 0.8333, 0.3333, 0.5381], ["C", 0.0, 0.6667, 0.5381], ["C", 0.0, 0.1667, 0.5381], ["Si", 0.1667, 0.5, 0.4961], ["Si", 0.3333, 0.8333, 0.4961], ["Si", 0.1667, 1.0, 0.4961], ["Si", 0.3333, 0.3333, 0.4961], ["Si", 0.5, 0.6667, 0.4961], ["Si", 0.5, 0.1667, 0.4961], ["Si", 0.6667, 0.5, 0.4961], ["Si", 0.8333, 0.8333, 0.4961], ["Si", 0.6667, 1.0, 0.4961], ["Si", 0.8333, 0.3333, 0.4961], ["Si", 0.0, 0.6667, 0.4961], ["Si", 0.0, 0.1667, 0.4961], ["C", 0.1667, 0.6667, 0.4821], ["C", 0.3333, 0.0, 0.4821], ["C", 0.1667, 0.1667, 0.4821], ["C", 0.3333, 0.5, 0.4821], ["C", 0.5, 0.8333, 0.4821], ["C", 0.5, 0.3333, 0.4821], ["C", 0.6667, 0.6667, 0.4821], ["C", 0.8333, 0.0, 0.4821], ["C", 0.6667, 0.1667, 0.4821], ["C", 0.8333, 0.5, 0.4821], ["C", 0.0, 0.8333, 0.4821], ["C", 0.0, 0.3333, 0.4821], ["Si", 0.1667, 0.6667, 0.4402], ["Si", 0.3333, 0.0, 0.4402], ["Si", 0.1667, 0.1667, 0.4402], ["Si", 0.3333, 0.5, 0.4402], ["Si", 0.5, 0.8333, 0.4402], ["Si", 0.5, 0.3333, 0.4402], ["Si", 0.6667, 0.6667, 0.4402], ["Si", 0.8333, 0.0, 0.4402], ["Si", 0.6667, 0.1667, 0.4402], ["Si", 0.8333, 0.5, 0.4402], ["Si", 0.0, 0.8333, 0.4402], ["Si", 0.0, 0.3333, 0.4402], ["C", 1.0, 0.5, 0.4264], ["C", 0.1667, 0.8333, 0.4264], ["C", 0.0, 0.0, 0.4264], ["C", 0.1667, 0.3333, 0.4264], ["C", 0.3333, 0.6667, 0.4264], ["C", 0.3333, 0.1667, 0.4264], ["C", 0.5, 0.5, 0.4264], ["C", 0.6667, 0.8333, 0.4264], ["C", 0.5, 1.0, 0.4264], ["C", 0.6667, 0.3333, 0.4264], ["C", 0.8333, 0.6667, 0.4264], ["C", 0.8333, 0.1667, 0.4264], ["Si", 1.0, 0.5, 0.3844], ["Si", 0.1667, 0.8333, 0.3844], ["Si", 0.0, 0.0, 0.3844], ["Si", 0.1667, 0.3333, 0.3844], ["Si", 0.3333, 0.6667, 0.3844], ["Si", 0.3333, 0.1667, 0.3844], ["Si", 0.5, 0.5, 0.3844], ["Si", 0.6667, 0.8333, 0.3844], ["Si", 0.5, 1.0, 0.3844], ["Si", 0.6667, 0.3333, 0.3844], ["Si", 0.8333, 0.6667, 0.3844], ["Si", 0.8333, 0.1667, 0.3844], ["C", 0.1667, 0.6667, 0.3704], ["C", 0.3333, 0.0, 0.3704], ["C", 0.1667, 0.1667, 0.3704], ["C", 0.3333, 0.5, 0.3704], ["C", 0.5, 0.8333, 0.3704], ["C", 0.5, 0.3333, 0.3704], ["C", 0.6667, 0.6667, 0.3704], ["C", 0.8333, 0.0, 0.3704], ["C", 0.6667, 0.1667, 0.3704], ["C", 0.8333, 0.5, 0.3704], ["C", 0.0, 0.8333, 0.3704], ["C", 0.0, 0.3333, 0.3704], ["H", 0.1667, 0.6667, 0.3467], ["H", 0.3333, 0.0, 0.3467], ["H", 0.1667, 0.1667, 0.3467], ["H", 0.3333, 0.5, 0.3467], ["H", 0.5, 0.8333, 0.3467], ["H", 0.5, 0.3333, 0.3467], ["H", 0.6667, 0.6667, 0.3467], ["H", 0.8333, 0.0, 0.3467], ["H", 0.6667, 0.1667, 0.3467], ["H", 0.8333, 0.5, 0.3467], ["H", 0.0, 0.8333, 0.3467], ["H", 0.0, 0.3333, 0.3467], ["Si", 0.9944, 0.4975, 0.0004], ["Si", 0.1666, 0.8363, 0.0004], ["Si", 0.9974, 0.999, 0.9994], ["Si", 0.1615, 0.333, 0.9983], ["Si", 0.3302, 0.6666, 0.9988], ["Si", 0.3318, 0.1691, 1.0], ["Si", 0.5026, 0.5018, 0.9994], ["Si", 0.6658, 0.8351, 0.9995], ["Si", 0.4987, 0.0012, 0.0007], ["Si", 0.665, 0.3337, 0.0012], ["Si", 0.834, 0.6635, 0.9992], ["Si", 0.8304, 0.1673, 0.999], ["C", 0.1645, 0.6667, 0.0133], ["C", 0.3329, 0.0027, 0.014], ["C", 0.1644, 0.1672, 0.013], ["C", 0.3322, 0.4999, 0.0122], ["C", 0.4978, 0.833, 0.0133], ["C", 0.4983, 0.3342, 0.0139], ["C", 0.6681, 0.6685, 0.0131], ["C", 0.8321, 0.0007, 0.0133], ["C", 0.665, 0.1669, 0.014], ["C", 0.8306, 0.4988, 0.0146], ["C", 0.9984, 0.8331, 0.0134], ["C", 0.9977, 0.3329, 0.0136], ["Si", 0.1663, 0.6665, 0.0555], ["Si", 0.3333, 0.0007, 0.0559], ["Si", 0.1661, 0.1668, 0.0553], ["Si", 0.3329, 0.4998, 0.055], ["Si", 0.4995, 0.833, 0.0555], ["Si", 0.4994, 0.3333, 0.0558], ["Si", 0.6672, 0.6671, 0.0554], ["Si", 0.8332, 0.0001, 0.0554], ["Si", 0.6667, 0.1667, 0.0558], ["Si", 0.8328, 0.4997, 0.0561], ["Si", 0.9993, 0.8331, 0.0555], ["Si", 0.9996, 0.3329, 0.0555], ["C", 0.1667, 0.5, 0.0697], ["C", 0.3333, 0.8333, 0.0697], ["C", 0.1667, 1.0, 0.0697], ["C", 0.3333, 0.3333, 0.0697], ["C", 0.5, 0.6667, 0.0697], ["C", 0.5, 0.1667, 0.0697], ["C", 0.6667, 0.5, 0.0697], ["C", 0.8333, 0.8333, 0.0697], ["C", 0.6667, 1.0, 0.0697], ["C", 0.8333, 0.3333, 0.0697], ["C", 0.0, 0.6667, 0.0697], ["C", 0.0, 0.1667, 0.0697], ["Si", 0.1667, 0.5, 0.1117], ["Si", 0.3333, 0.8333, 0.1117], ["Si", 0.1667, 1.0, 0.1117], ["Si", 0.3333, 0.3333, 0.1117], ["Si", 0.5, 0.6667, 0.1117], ["Si", 0.5, 0.1667, 0.1117], ["Si", 0.6667, 0.5, 0.1117], ["Si", 0.8333, 0.8333, 0.1117], ["Si", 0.6667, 1.0, 0.1117], ["Si", 0.8333, 0.3333, 0.1117], ["Si", 0.0, 0.6667, 0.1117], ["Si", 0.0, 0.1667, 0.1117], ["C", 0.1667, 0.6667, 0.1257], ["C", 0.3333, 0.0, 0.1257], ["C", 0.1667, 0.1667, 0.1257], ["C", 0.3333, 0.5, 0.1257], ["C", 0.5, 0.8333, 0.1257], ["C", 0.5, 0.3333, 0.1257], ["C", 0.6667, 0.6667, 0.1257], ["C", 0.8333, 0.0, 0.1257], ["C", 0.6667, 0.1667, 0.1257], ["C", 0.8333, 0.5, 0.1257], ["C", 0.0, 0.8333, 0.1257], ["C", 0.0, 0.3333, 0.1257], ["Si", 0.1667, 0.6667, 0.1675], ["Si", 0.3333, 0.0, 0.1675], ["Si", 0.1667, 0.1667, 0.1675], ["Si", 0.3333, 0.5, 0.1675], ["Si", 0.5, 0.8333, 0.1675], ["Si", 0.5, 0.3333, 0.1675], ["Si", 0.6667, 0.6667, 0.1675], ["Si", 0.8333, 0.0, 0.1675], ["Si", 0.6667, 0.1667, 0.1675], ["Si", 0.8333, 0.5, 0.1675], ["Si", 0.0, 0.8333, 0.1675], ["Si", 0.0, 0.3333, 0.1675], ["C", 1.0, 0.5, 0.1814], ["C", 0.1667, 0.8333, 0.1814], ["C", 0.0, 0.0, 0.1814], ["C", 0.1667, 0.3333, 0.1814], ["C", 0.3333, 0.6667, 0.1814], ["C", 0.3333, 0.1667, 0.1814], ["C", 0.5, 0.5, 0.1814], ["C", 0.6667, 0.8333, 0.1814], ["C", 0.5, 1.0, 0.1814], ["C", 0.6667, 0.3333, 0.1814], ["C", 0.8333, 0.6667, 0.1814], ["C", 0.8333, 0.1667, 0.1814], ["Si", 1.0, 0.5, 0.2234], ["Si", 0.1667, 0.8333, 0.2234], ["Si", 0.0, 0.0, 0.2234], ["Si", 0.1667, 0.3333, 0.2234], ["Si", 0.3333, 0.6667, 0.2234], ["Si", 0.3333, 0.1667, 0.2234], ["Si", 0.5, 0.5, 0.2234], ["Si", 0.6667, 0.8333, 0.2234], ["Si", 0.5, 1.0, 0.2234], ["Si", 0.6667, 0.3333, 0.2234], ["Si", 0.8333, 0.6667, 0.2234], ["Si", 0.8333, 0.1667, 0.2234], ["C", 0.1667, 0.6667, 0.2374], ["C", 0.3333, 0.0, 0.2374], ["C", 0.1667, 0.1667, 0.2374], ["C", 0.3333, 0.5, 0.2374], ["C", 0.5, 0.8333, 0.2374], ["C", 0.5, 0.3333, 0.2374], ["C", 0.6667, 0.6667, 0.2374], ["C", 0.8333, 0.0, 0.2374], ["C", 0.6667, 0.1667, 0.2374], ["C", 0.8333, 0.5, 0.2374], ["C", 0.0, 0.8333, 0.2374], ["C", 0.0, 0.3333, 0.2374], ["H", 0.1667, 0.6667, 0.2611], ["H", 0.3333, 0.0, 0.2611], ["H", 0.1667, 0.1667, 0.2611], ["H", 0.3333, 0.5, 0.2611], ["H", 0.5, 0.8333, 0.2611], ["H", 0.5, 0.3333, 0.2611], ["H", 0.6667, 0.6667, 0.2611], ["H", 0.8333, 0.0, 0.2611], ["H", 0.6667, 0.1667, 0.2611], ["H", 0.8333, 0.5, 0.2611], ["H", 0.0, 0.8333, 0.2611], ["H", 0.0, 0.3333, 0.2611], ["In", 0.705, 0.4423, 0.7326], ["O", 0.8331, 0.6633, 0.6477], ["O", 0.4285, 0.885, 0.75], ["O", 0.171, 0.8321, 0.6462], ["O", 0.6952, 0.6254, 0.7198], ["In", 0.0557, 0.1824, 0.7357], ["Y", 0.2582, 0.4904, 0.8073], ["O", 0.3087, 0.7483, 0.8997], ["O", 0.3497, 0.0418, 0.9055], ["O", 0.9495, 0.8164, 0.7786], ["O", 0.0666, 0.8021, 0.9072], ["O", 0.4554, 0.4688, 0.8149], ["Y", 0.9048, 0.7407, 0.8722], ["O", 0.2685, 0.9896, 0.793], ["O", 0.6732, 0.3278, 0.6438], ["Y", 0.5002, 0.8458, 0.9323], ["Y", 0.9928, 0.6395, 0.8012], ["O", 0.4178, 0.9378, 0.8473], ["O", 0.1438, 0.2175, 0.8137], ["O", 0.6559, 0.1047, 0.7876], ["O", 0.1041, 0.9768, 0.8541], ["O", 0.9257, 0.2326, 0.7596], ["Y", 0.7059, 0.6979, 0.9328], ["Y", 0.0462, 0.4873, 0.7404], ["O", 0.6149, 0.9562, 0.8879], ["Y", 0.6179, 0.6548, 0.6746], ["O", 0.3399, 0.0004, 0.6989], ["O", 0.5452, 0.3463, 0.6999], ["O", 0.4065, 0.3758, 0.8858], ["O", 0.3383, 0.6643, 0.6445], ["O", 0.671, 0.1622, 0.7027], ["In", 0.5842, 0.4645, 0.8593], ["Y", 0.4319, 0.6944, 0.8681], ["Y", 0.6722, 0.0251, 0.7379], ["O", 0.5115, 0.2529, 0.8359], ["In", 0.7958, 0.9706, 0.8679], ["O", 0.0216, 0.4359, 0.8106], ["Y", 0.3711, 0.339, 0.7225], ["O", 0.1537, 0.3296, 0.9617], ["O", 0.8343, 0.1724, 0.6431], ["In", 0.1587, 0.9946, 0.934], ["O", 0.8434, 0.9606, 0.8216], ["In", 0.8439, 0.8149, 0.7381], ["O", 0.1672, 0.1818, 0.9141], ["O", 0.0348, 0.8423, 0.7083], ["In", 0.2341, 0.8729, 0.8733], ["O", 0.8346, 0.6505, 0.9628], ["O", 0.3913, 0.5305, 0.7004], ["In", 0.176, 0.0079, 0.6736], ["In", 0.4401, 0.6857, 0.7384], ["In", 0.5091, 0.1761, 0.6726], ["O", 0.4971, 0.0016, 0.9639], ["In", 0.5792, 0.1284, 0.8681], ["O", 0.5628, 0.8268, 0.704], ["Y", 0.139, 0.6643, 0.9347], ["O", 0.3253, 0.671, 0.9619], ["O", 0.218, 0.1573, 0.7551], ["O", 0.6585, 0.3322, 0.9645], ["O", 0.3382, 0.1609, 0.6446], ["O", 0.5153, 0.5055, 0.9628], ["In", 0.059, 0.9842, 0.8093], ["O", 0.6587, 0.7183, 0.8564], ["Y", 0.4382, 0.918, 0.7996], ["Y", 0.9494, 0.109, 0.6721], ["Y", 0.6453, 0.6987, 0.8075], ["O", 0.6798, 0.8406, 0.6455], ["Y", 0.6934, 0.3289, 0.803], ["O", 0.0094, 0.5056, 0.6454], ["Y", 0.8342, 0.3323, 0.6744], ["O", 0.8928, 0.5053, 0.707], ["O", 0.8268, 0.1657, 0.963], ["O", 0.0221, 0.3253, 0.7003], ["Y", 0.8892, 0.1827, 0.8067], ["O", 0.7664, 0.56, 0.8259], ["O", 0.9832, 0.4962, 0.9643], ["O", 0.9667, 0.1934, 0.8757], ["O", 0.1441, 0.3137, 0.6441], ["O", 0.0619, 0.684, 0.8486], ["O", 0.4377, 0.7175, 0.8148], ["O", 0.1731, 0.8457, 0.9641], ["Y", 0.9558, 0.1376, 0.9312], ["O", 0.0116, 0.9924, 0.6439], ["Y", 0.9985, 0.4232, 0.8624], ["O", 0.8671, 0.0034, 0.7184], ["In", 0.2091, 0.4851, 0.6734], ["O", 0.4998, 0.0051, 0.6441], ["O", 0.2711, 0.4858, 0.7564], ["Y", 0.1907, 0.2264, 0.8672], ["O", 0.5361, 0.3331, 0.7651], ["O", 0.1719, 0.1803, 0.6968], ["O", 0.6576, 0.2568, 0.9055], ["O", 0.4933, 0.4943, 0.6438], ["O", 0.6615, 0.8357, 0.9628], ["In", 0.8078, 0.4435, 0.9313], ["Y", 0.3441, 0.4155, 0.9312], ["O", 0.8585, 0.8957, 0.9043], ["Y", 0.3606, 0.2391, 0.7963], ["O", 0.7762, 0.2481, 0.8412], ["In", 0.4996, 0.1664, 0.938], ["O", 0.2268, 0.4729, 0.8573], ["O", 0.7415, 0.5586, 0.8984], ["O", 0.3333, 0.1738, 0.9626], ["O", 0.8481, 0.4695, 0.7677], ["O", 0.1899, 0.6527, 0.6996], ["O", 0.1474, 0.692, 0.766], ["In", 0.0065, 0.6748, 0.6758], ["O", 0.9965, 0.9987, 0.9626], ["Y", 0.3972, 0.8374, 0.6779], ["Y", 0.2225, 0.9022, 0.7437], ["O", 0.6492, 0.7973, 0.7632], ["O", 0.4935, 0.6479, 0.9127], ["O", 0.9848, 0.4858, 0.9058]]}, "definitions": "The barrier for holes is the channel's valence edge less the insulator's, and that for electrons is the insulator's conduction edge less the channel's. By our own rule, the glass's valence edge passes over one filled level for every 20 anions, which in oxides usually puts it 0.2 to 0.7 eV under the highest, and with nitrogen can put it further. Its conduction edge passes over up to as many empty levels that are spread over fewer than ten atoms.", "run_times": ["r²SCAN and HSE06 on the channel's crystal (8 atoms): 8 s on 16 vCPUs (Intel Xeon).", "melt, quench and vibrations of the glass with PET-MAD, 6 runs (105 atoms): 2,393 to 2,905 s each on 4 vCPUs (AMD EPYC).", "r²SCAN relaxation of the glass in the DFT code, 6 runs (105 atoms): 129 to 949 s each on 16 vCPUs (AMD EPYC, Intel Xeon).", "levels of the glass in the DFT code, once with HSE06 and twice with dielectric-dependent PBE0, 6 runs (105 atoms): 216 to 539 s each on 16 vCPUs (AMD EPYC, Intel Xeon).", "melt and quench of the insulator on the channel with PET-MAD, 10 runs (280 atoms): 913 to 1,660 s each on 16 vCPUs (AMD EPYC, Intel Xeon).", "r²SCAN relaxation of the stack in the DFT code, 10 runs (376 atoms): 301 to 794 s each on 16 vCPUs (Intel Xeon)."]}